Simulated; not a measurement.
{"formula": "RbYbO2", "space_group": "R-3m", "property": "electric field gradients and quadrupole couplings", "method": {"name": "r²SCAN", "program": "dft", "known_error": "In our tests on 74 crystals, none a known magnet or with a U, 83 quadrupole couplings lay typically 10% from the measured ones, but small ones can be far off, and in four salts with nearly degenerate d orbitals Fe's Mössbauer splittings were mostly 1.6 to 3 times too large."}, "notes": ["The gradients are for atoms at rest. Vzz is the tensor's principal value of largest size. A coupling is the size of eQVzz/h, for the isotope's tabulated quadrupole moment Q (Stone, IAEA, INDC(NDS)-0833, 2021).", "Spin–orbit coupling is left out, which can move the gradients at and beside Yb. In our tests it moved some heavy elements' by next to nothing, and Bi's in Bi₂Se₃ by over half.", "The gradients are those of the magnetic state, whose order, uneven filling of the orbitals or slight distortion can give a site a gradient or an asymmetry that the structure's symmetry forbids. Where it makes a site's atoms differ, the largest is given. An NQR line leaves out the hyperfine field of that order, which would split it.", "The remaining notes are on the crystal's structure and ground state.", "r²SCAN binds trivalent Yb too weakly, by about 0.6 eV for each Yb atom beyond its usual error, and divalent YbCl₂ by 0.4, in our tests against measurement. It also puts Yb's filled 4f levels too high, which narrows the gap of a compound of divalent Yb or closes it.", "Beside the open 4f shell of trivalent Ce, Eu or Yb, the gap in r²SCAN usually opens at the 4f levels, and was 4 to 8 times too narrow in our tests on five oxides.", "With spin–orbit coupling a gap in r²SCAN is usually too narrow, so it needn't be nearer the real one than the gap without.", "r²SCAN can choose the wrong magnetic order, or give one to a crystal that really has none."], "caution": "The crystal's structure or ground state is in some doubt; see the notes after the results.", "structure": {"cell": {"a": 3.426, "c": 19.375}, "sites": [["Rb", "3a", 0, 0, 0], ["Yb", "3b", 0, 0, 0.5], ["O", "6c", 0, 0, 0.2244]], "relaxed_in": "r²SCAN", "starting_structure": "a measured one from the Crystallography Open Database"}, "values": {"sites": {"Rb": {"Vzz_1e21_V_per_m2": -13.7, "asymmetry": 0.0, "Vzz_axis": "along c", "isotope": "87Rb", "quadrupole_coupling_size_MHz": 44.4, "highest_NQR_line_MHz": 22.2}, "Yb": {"Vzz_1e21_V_per_m2": null}, "O": {"Vzz_1e21_V_per_m2": 0.61, "asymmetry": 0.0, "isotope": "17O", "quadrupole_coupling_size_MHz": 0.379, "highest_NQR_line_MHz": 0.114}}}, "ground_state": {"method": "r²SCAN", "program": "dft", "energy_above_hull_meV_per_atom": 0, "magnetic_order": "ferromagnetic", "kind_of_order_is_decided_in_this_method": false}, "notes_on_the_results": {"notes": ["In 10²¹ V/m², Vzz comes out as +12.5 (asymmetry 0.00) at Yb. That isn't given as a value, since the f shell may be partly filled, and this calculation can't be relied on for which of its orbitals are filled.", "The remaining notes are on the crystal's structure and ground state.", "The magnetic order is undecided, since the lowest states are too close to rank with confidence."]}, "run_times": {"this_property": ["r²SCAN single point with electric field gradients (4 atoms, 578 k-points, spin-polarised): 24 s on 4 vCPUs (AMD EPYC)."]}}